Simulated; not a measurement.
{"material": "amorphous SiO₂/largely crystalline HfO₂ with an oxide layer of 75% Ge and 25% Dy", "family": "dipole layers between amorphous silica and largely crystalline hafnia", "design": {"dopant": "Dy", "codopant": "Ge", "share": 75}, "added_cations_1e14_per_cm2": {"Dy": 1.81, "Ge": 5.44}, "method": "Learned potentials made this structure. NEP89 quenched the two films, and PET-MAD relaxed them, and then, with every mass set to 25 u, melted the middle of the stack at 5000 K, held it at 3200 K for 4.5 ps, cooled it to 1400 K in 9 ps and then to 100 K, and relaxed it. r²SCAN in our DFT code at 500 eV (PAW, Γ point, dipole correction) then relaxed it for up to 12 steps, towards 0.12 eV/Å. Atoms tagged 0 stayed where the potentials put them, and those tagged 2 moved as one body. The undoped stacks' and crystalline oxides' values were calculated beforehand in our DFT code, with the same PAW files. A threshold shift is the vacuum step of a blank, which is the same stack with a layer of HfO₂, less this stack's. The learned potential is poor for open 4f shells, so it melted Y in place of Dy, and only the DFT relaxation tells the two apart. There Dy is trivalent, with its 4f electrons held in the core, so their levels are left out of the gap.", "check_against_measurements": "This method missed its check: for six elements, differences between mean shifts were 0.32 V off, where 0.25 was allowed and predicting no change gives 0.44. That supports a large change's direction, and not its size. The other quantities are unchecked. Measured with Dy alone, in other stacks: about −0.25 V from a 1 nm cap, of which an unknown share reached the interface (Van Elshocht et al., Journal of Vacuum Science and Technology B 27, 209, 2009). No measured shift was compared for Ge.", "limits": "There is no silicon channel, gate metal or fixed charge, and the layer was put at the interface by hand. The potentials have no explicit long-range electrostatics. PET-MAD's energies favour large dipoles more than r²SCAN's do, so it probably exaggerates differences between layers. The slab's free faces can set its gap. The melt's height is fixed by an assumed volume for each oxide, which the added thickness mostly repeats.", "note": "This is one small glass. Its step scatters from glass to glass by 0.6 to 1.2 V, depending on the layer, so only the mean of many is a prediction. A state's shares are as our DFT code divides it among the atoms, and another division would give other shares.", "caution": "Some of these results are doubtful; see the notes after them.", "zero_of_the_shifts": "The blank only adds HfO₂ to HfO₂, which should shift nothing, yet its vacuum step lies 0.26 ± 0.05 V from that of the stack with no layer, for an unknown cause. So the zero of these shifts is unsure by about that much, and those from the blank were mostly more negative than the measured ones. This layer's mean shift is negative from the blank and positive from the stack with no layer, so the calculation doesn't show which way it moves a threshold.", "threshold_shift_of_all_cells_V": {"mean": -0.14, "standard_error": 0.072, "cells": 127, "mean_from_the_stack_with_no_layer": 0.128}, "r2SCAN": {"vacuum_step_hafnia_less_silica_eV": -2.072, "slab_gap_eV": 3.872, "highest_filled_state_shares": {"O": 0.95, "Si": 0.03, "Hf": 0.0, "Ge": 0.0, "Dy": 0.01}, "lowest_empty_state_shares": {"O": 0.52, "Si": 0.01, "Hf": 0.24, "Ge": 0.21, "Dy": 0.03}, "threshold_shift_V": 0.502, "largest_force_left_eV_per_angstrom": 0.055, "dopants": {"Dy": {"effective_coordination_number": 5.84, "oxygen_bond_angstrom": 2.25, "share_of_its_oxygens_on_Si": 0.31, "share_of_its_oxygens_on_Hf": 0.54}, "Ge": {"effective_coordination_number": 4.1, "oxygen_bond_angstrom": 1.768, "share_of_its_oxygens_on_Si": 0.15, "share_of_its_oxygens_on_Hf": 0.6}}, "Si_O_Si_bridges": 44, "oxygens_on_one_Si": 8, "O_O_bonds": 0}, "structure_from_the_learned_potentials": {"cell_angstrom": [10.5, 10.5, 29.0], "elements": "O Si Si O O Si Si O O Si O O O O O O Si Si O O O O O Si O O O O O Si O O Si Si Si O O O O O Si O Si O O Si O Si O O O O O O Si Si Si O Si O Si O O O O O Si Si Si O O O O O O O Hf O O Hf Hf O Hf O Hf O O Hf O O O Hf O O Hf O Hf O O Hf O O O O Hf O O O Hf Hf O O O Hf O Hf O Hf O O O Hf O Hf O Hf O O O Hf O O Hf O O Hf O Hf O O O Hf O O O Ge O O O O O O O Ge Dy O Ge Dy Ge O Ge O O O O O Ge", "tags": "01110110100100100000110011110000010110001101001101000110001101001101100012212112121121211212222111121122221221122221211121122112121112212211212211111111111111111111111", "positions_angstrom": [[3.617, 1.126, 7.268], [0.403, 1.42, 11.446], [7.932, 0.903, 11.703], [7.963, 0.93, 10.071], [2.63, 7.328, 5.442], [6.852, 5.905, 11.589], [2.692, 3.26, 11.13], [6.095, 4.151, 5.678], [7.681, 1.809, 16.331], [1.507, 3.139, 6.064], [9.418, 0.23, 5.895], [1.907, 7.635, 10.081], [2.141, 4.634, 5.825], [0.182, 6.115, 5.887], [6.057, 2.999, 10.071], [10.441, 2.784, 5.732], [6.279, 2.517, 5.869], [1.749, 6.162, 6.218], [7.219, 9.412, 6.747], [8.988, 1.961, 7.818], [5.829, 10.133, 15.924], [9.358, 0.911, 18.246], [2.459, 2.173, 5.168], [8.832, 9.543, 6.848], [6.327, 4.52, 12.264], [4.267, 8.87, 10.565], [0.042, 5.885, 10.79], [1.67, 7.104, 12.539], [9.32, 8.074, 6.452], [2.61, 7.685, 8.537], [4.846, 8.746, 6.208], [6.202, 2.205, 7.468], [6.778, 5.261, 6.669], [8.382, 8.367, 12.071], [9.443, 6.507, 6.823], [0.028, 1.365, 9.848], [6.692, 1.849, 12.238], [1.699, 2.822, 7.659], [9.465, 6.393, 8.455], [7.808, 2.2, 5.417], [1.564, 6.294, 11.057], [5.617, 6.559, 10.792], [3.26, 8.761, 5.985], [0.034, 6.972, 15.183], [5.09, 1.649, 5.152], [9.194, 1.832, 6.193], [2.787, 2.139, 9.893], [7.071, 0.334, 16.645], [9.324, 9.931, 8.347], [8.027, 5.496, 10.539], [3.969, 6.852, 8.851], [2.619, 8.9, 7.463], [6.53, 4.688, 8.169], [8.875, 7.966, 10.556], [5.782, 3.092, 11.66], [3.077, 2.262, 8.295], [6.088, 8.315, 7.114], [6.265, 6.781, 6.624], [9.223, 6.458, 10.037], [1.29, 2.78, 11.821], [3.602, 1.123, 5.637], [2.48, 4.933, 10.944], [8.343, 5.433, 6.324], [1.749, 6.509, 7.825], [2.988, 7.232, 15.697], [1.317, 0.177, 11.793], [5.746, 3.326, 8.546], [9.21, 0.915, 9.038], [4.998, 7.681, 9.826], [5.972, 8.356, 8.747], [3.092, 10.142, 5.135], [4.138, 3.494, 8.395], [2.948, 9.968, 16.337], [0.237, 7.905, 21.842], [0.286, 9.657, 23.797], [9.45, 4.027, 17.849], [1.652, 9.655, 22.322], [3.895, 1.188, 18.534], [7.961, 5.165, 15.618], [6.9, 2.648, 22.34], [0.456, 7.804, 19.526], [5.489, 0.903, 21.852], [7.987, 2.655, 18.196], [0.424, 4.146, 15.312], [9.492, 4.399, 23.432], [4.059, 9.724, 19.898], [8.344, 9.652, 23.862], [7.838, 7.69, 19.254], [9.315, 6.379, 19.987], [8.012, 4.398, 22.054], [6.669, 6.263, 20.26], [6.9, 6.149, 22.34], [3.087, 9.653, 23.856], [8.346, 6.152, 23.862], [1.651, 2.654, 22.319], [6.597, 9.41, 20.201], [4.837, 7.858, 19.831], [5.946, 7.654, 18.163], [1.448, 2.765, 20.054], [6.904, 9.65, 22.336], [1.318, 9.76, 20.151], [8.203, 9.611, 16.682], [5.53, 2.648, 23.812], [5.485, 4.398, 21.854], [1.65, 6.155, 22.322], [2.766, 7.905, 22.038], [9.312, 8.963, 19.503], [8.015, 7.9, 22.049], [9.49, 7.901, 23.432], [5.522, 4.499, 19.756], [4.165, 6.024, 19.945], [5.486, 7.894, 21.853], [8.345, 2.648, 23.865], [9.492, 0.902, 23.431], [5.531, 6.147, 23.813], [0.08, 1.178, 19.786], [0.235, 4.404, 21.84], [5.513, 0.666, 19.757], [6.466, 2.591, 20.102], [4.581, 5.318, 17.023], [0.288, 2.654, 23.798], [2.595, 9.898, 18.435], [6.748, 4.349, 18.128], [4.234, 4.402, 23.434], [5.53, 9.651, 23.803], [4.472, 8.782, 15.34], [1.407, 5.997, 20.249], [2.769, 0.903, 22.036], [9.297, 2.761, 19.964], [4.234, 7.901, 23.434], [1.578, 9.271, 14.107], [2.245, 3.545, 17.235], [10.28, 4.7, 19.663], [2.765, 4.407, 22.038], [0.286, 6.152, 23.798], [6.651, 5.987, 16.768], [0.24, 0.908, 21.84], [4.235, 0.901, 23.433], [2.816, 7.897, 18.727], [3.772, 3.702, 19.26], [8.017, 0.901, 22.045], [9.788, 5.483, 16.323], [3.088, 2.654, 23.849], [3.088, 6.155, 23.853], [5.483, 6.828, 15.152], [1.949, 3.394, 15.452], [0.521, 6.037, 18.018], [0.02, 0.325, 15.757], [2.206, 1.751, 14.84], [9.416, 1.418, 12.193], [0.631, 9.028, 17.719], [1.448, 1.136, 18.225], [7.43, 7.111, 12.548], [1.665, 0.124, 15.273], [2.787, 9.222, 12.007], [7.68, 9.832, 12.129], [2.67, 2.481, 18.622], [2.738, 5.71, 18.314], [0.554, 7.834, 13.834], [4.232, 9.299, 13.592], [3.969, 5.832, 15.444], [9.69, 8.472, 12.996], [4.145, 3.053, 11.892], [6.688, 0.743, 18.207], [8.346, 6.839, 17.515], [3.226, 4.419, 14.691], [9.813, 10.065, 17.17]]}, "structure_after_r2SCAN": {"cell_angstrom": [10.5, 10.5, 29.0], "elements": "O Si Si O O Si Si O O Si O O O O O O Si Si O O O O O Si O O O O O Si O O Si Si Si O O O O O Si O Si O O Si O Si O O O O O O Si Si Si O Si O Si O O O O O Si Si Si O O O O O O O Hf O O Hf Hf O Hf O Hf O O Hf O O O Hf O O Hf O Hf O O Hf O O O O Hf O O O Hf Hf O O O Hf O Hf O Hf O O O Hf O Hf O Hf O O O Hf O O Hf O O Hf O Hf O O O Hf O O O Ge O O O O O O O Ge Dy O Ge Dy Ge O Ge O O O O O Ge", "tags": "01110110100100100000110011110000010110001101001101000110001101001101100012212112121121211212222111121122221221122221211121122112121112212211212211111111111111111111111", "positions_angstrom": [[3.617, 1.126, 7.268], [0.433, 1.273, 11.484], [7.977, 0.836, 11.717], [7.992, 0.892, 10.09], [2.63, 7.328, 5.442], [6.793, 5.888, 11.572], [2.728, 3.104, 11.13], [6.095, 4.151, 5.678], [7.809, 1.005, 16.301], [1.507, 3.139, 6.064], [9.418, 0.23, 5.895], [1.885, 7.49, 10.1], [2.141, 4.634, 5.825], [0.182, 6.115, 5.887], [6.087, 2.968, 10.058], [10.441, 2.784, 5.732], [6.279, 2.517, 5.869], [1.749, 6.162, 6.218], [7.219, 9.412, 6.747], [8.988, 1.961, 7.818], [5.968, 9.343, 15.796], [9.429, 0.078, 18.271], [2.459, 2.173, 5.168], [8.832, 9.543, 6.848], [6.29, 4.485, 12.231], [4.148, 8.905, 10.46], [0.019, 5.642, 10.672], [1.579, 6.769, 12.48], [9.32, 8.074, 6.452], [2.61, 7.685, 8.537], [4.846, 8.746, 6.208], [6.202, 2.205, 7.468], [6.778, 5.261, 6.669], [8.433, 8.264, 12.147], [9.443, 6.507, 6.823], [0.06, 1.284, 9.878], [6.731, 1.791, 12.232], [1.699, 2.822, 7.659], [9.465, 6.393, 8.455], [7.808, 2.2, 5.417], [1.528, 6.067, 10.966], [5.558, 6.614, 10.835], [3.26, 8.761, 5.985], [0.023, 6.325, 15.084], [5.09, 1.649, 5.152], [9.194, 1.832, 6.193], [2.815, 2.03, 9.874], [7.189, -0.478, 16.573], [9.324, 9.931, 8.347], [7.947, 5.504, 10.494], [3.969, 6.852, 8.851], [2.619, 8.9, 7.463], [6.53, 4.688, 8.169], [9.02, 7.869, 10.665], [5.813, 3.023, 11.642], [3.077, 2.262, 8.295], [6.088, 8.315, 7.114], [6.265, 6.781, 6.624], [9.221, 6.377, 10.031], [1.374, 2.59, 11.879], [3.602, 1.123, 5.637], [2.483, 4.746, 10.866], [8.343, 5.433, 6.324], [1.749, 6.509, 7.825], [3.064, 6.546, 15.575], [1.268, -0.026, 11.852], [5.746, 3.326, 8.546], [9.228, 0.908, 9.043], [4.971, 7.712, 9.815], [5.972, 8.356, 8.747], [3.092, 10.142, 5.135], [4.138, 3.494, 8.395], [3.081, 9.251, 16.328], [0.34, 7.06, 21.813], [0.389, 8.812, 23.768], [9.534, 3.268, 17.8], [1.755, 8.81, 22.293], [3.994, 0.374, 18.553], [8.055, 4.399, 15.563], [7.004, 1.803, 22.312], [0.578, 6.968, 19.471], [5.593, 0.058, 21.823], [8.108, 1.869, 18.128], [0.547, 3.475, 15.306], [9.596, 3.554, 23.404], [4.185, 8.894, 19.874], [8.448, 8.808, 23.834], [7.939, 6.859, 19.234], [9.419, 5.556, 19.963], [8.115, 3.553, 22.025], [6.778, 5.415, 20.232], [7.004, 5.304, 22.311], [3.191, 8.808, 23.828], [8.45, 5.307, 23.833], [1.755, 1.809, 22.291], [6.728, 8.571, 20.175], [4.932, 7.016, 19.802], [6.054, 6.835, 18.153], [1.575, 1.938, 20.036], [7.007, 8.805, 22.307], [1.428, 8.931, 20.125], [8.326, 8.806, 16.62], [5.634, 1.803, 23.784], [5.588, 3.553, 21.825], [1.754, 5.31, 22.293], [2.87, 7.06, 22.009], [9.433, 8.118, 19.398], [8.118, 7.055, 22.02], [9.594, 7.056, 23.403], [5.636, 3.665, 19.723], [4.271, 5.182, 19.944], [5.59, 7.049, 21.825], [8.448, 1.803, 23.837], [9.596, 0.057, 23.402], [5.635, 5.302, 23.784], [0.183, 0.366, 19.764], [0.338, 3.559, 21.812], [5.641, -0.167, 19.713], [6.582, 1.756, 20.063], [4.649, 4.59, 16.969], [0.391, 1.809, 23.769], [2.715, 9.078, 18.423], [6.818, 3.529, 18.061], [4.337, 3.557, 23.406], [5.633, 8.806, 23.774], [4.537, 8.076, 15.193], [1.514, 5.151, 20.213], [2.872, 0.058, 22.007], [9.422, 1.968, 19.923], [4.337, 7.056, 23.406], [1.632, 8.717, 14.124], [2.324, 2.755, 17.229], [10.376, 3.886, 19.625], [2.868, 3.562, 22.01], [0.39, 5.307, 23.77], [6.733, 5.2, 16.708], [0.343, 0.063, 21.812], [4.338, 0.056, 23.404], [2.934, 7.067, 18.705], [3.888, 2.889, 19.203], [8.121, 0.056, 22.017], [9.87, 4.796, 16.271], [3.192, 1.809, 23.82], [3.191, 5.31, 23.825], [5.578, 6.099, 15.095], [2.057, 2.701, 15.44], [0.635, 5.271, 17.976], [0.127, -0.346, 15.852], [2.331, 1.064, 14.85], [9.45, 1.35, 12.22], [0.764, 8.219, 17.674], [1.551, 0.316, 18.206], [7.406, 7.046, 12.558], [1.764, -0.521, 15.349], [2.671, 8.914, 11.97], [7.785, 9.757, 12.158], [2.77, 1.666, 18.593], [2.849, 4.868, 18.312], [0.511, 7.362, 13.84], [4.232, 8.619, 13.471], [4.051, 5.144, 15.397], [9.657, 8.229, 13.197], [4.184, 2.935, 11.881], [6.754, -0.111, 18.128], [8.436, 6.024, 17.484], [3.324, 3.708, 14.682], [9.915, 9.253, 17.18]]}, "notes_on_the_results": {"known_limit": "Where our DFT code holds a lanthanide's 4f shell in the core, it uses pslibrary's PAW files with an added f projector. That projector was set by agreement with VASP, so a repeat in VASP isn't wholly independent. "}, "run_times": ["melt and quench of 2 cells with the learned potential PET-MAD, 64 runs (167 atoms): 2,056 to 4,812 s each on 4 vCPUs (AMD EPYC, Intel Xeon).", "r²SCAN relaxation in our DFT code, 127 runs (167 atoms): 103 to 2,742 s each on 16 vCPUs (AMD EPYC, Intel Xeon).", "HSE06 single point in our DFT code, 4 runs (167 atoms): 572 to 2,752 s each on 16 vCPUs (AMD EPYC, Intel Xeon)."]}